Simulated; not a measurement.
{"formula": "In2CrCl4", "space_group": "I4/mmm", "property": "relaxed structure and formation energy", "method": {"name": "r²SCAN+U+rVV10 (U = 1 eV on Cr)", "program": "dft", "known_error": "On oxides and halides with a U in our tests, it missed measured formation enthalpies by 0.03 eV per atom and volumes by 2% on average. Its competing phases and elements may have used any of our builds. Put on one zero, their energies agreed within 0.13 meV per atom in nine of ten, but about one magnetic run in fifty ended in another state."}, "notes": ["A learned potential took the relaxation's first steps, and DFT finished it. No distortion of lower symmetry was looked for, except any that an order of spins or orbitals brings, so the crystal may be unstable against one.", "The hull is built from a list of measured and predicted phases of these elements, in the same method. Most of those were relaxed by a learned potential and then loosely by DFT, which in a few left the potential's cell as it was.", "The energies of the metals with a U, and of O₂, F₂ and Cl₂, each have a shift that is fitted to measured formation enthalpies.", "The states at the Fermi level are averaged over about 0.1 eV.", "A label such as Cl1 counts that element's sites, in the structure's order.", "The formation energy is relative to fcc In, Cr's fitted energy and Cl₂'s fitted energy.", "Our list of phases has no other structure of this formula, so none was compared.", "r²SCAN+U+rVV10 can choose the wrong magnetic order, or give one to a crystal that really has none."], "caution": "Some of these results are doubtful; see the notes after them.", "values": {"formation_energy_eV_per_atom": -1.08, "energy_above_hull_meV_per_atom": 42, "band_gap_eV": 0.0, "states_at_fermi_level_per_eV_per_atom": 0.1, "unenhanced_sommerfeld_coefficient_mJ_per_K2_per_mol_of_atoms": 0.24, "density_g_per_cm3": 3.71, "volume_Å3_per_atom": 27.05, "magnetic_order": "ferromagnetic", "kind_of_order_is_decided_in_this_method": false, "net_moment_μB_per_formula_unit": 4.0, "dimensions_of_bonding": 3, "is_polar": false, "nearest_neighbours_Å": {"Cr–Cl": 2.42, "In–Cl": 3.11}, "neighbours": {"In": "9 Cl (1 at 3.11, 4 at 3.29 and 4 at 3.52 Å)", "Cr": "6 Cl (2 at 2.42 and 4 at 2.48 Å) [CrCl₆ octahedron]", "Cl1": "2 Cr at 2.48 Å (180° apart) and 4 In at 3.29 Å", "Cl2": "1 Cr at 2.42 Å and 5 In (1 at 3.11 and 4 at 3.52 Å)"}, "lowest_mixture_of_other_formulas": [{"formula": "In7Cl9", "space_group": "Pa-3", "share_of_atoms": 0.508, "formation_energy_eV_per_atom": -1.074, "structure_is_from": "the Materials Project"}, {"formula": "CrCl2", "space_group": "Pnnm", "share_of_atoms": 0.429, "formation_energy_eV_per_atom": -1.346, "structure_is_from": "the Materials Project"}, {"formula": "In", "share_of_atoms": 0.064}], "energy_above_that_mixture_meV_per_atom": 42}, "structure": {"cell": {"a": 4.963, "c": 15.374}, "sites": [["In", "4e", 0, 0, 0.3599], ["Cr", "2a", 0, 0, 0], ["Cl", "4c", 0, 0.5, 0], ["Cl", "4e", 0, 0, 0.1574]], "relaxed_in": "r²SCAN+U+rVV10 (U = 1 eV on Cr)", "before_relaxation": {"source": "a calculated one from the Alexandria database", "space_group": "I4/mmm", "cell": {"a": 4.998, "c": 15.723}, "sites": [["In", "4e", 0, 0, 0.3591], ["Cr", "2a", 0, 0, 0], ["Cl", "4c", 0, 0.5, 0], ["Cl", "4e", 0, 0, 0.1552]]}}, "notes_on_the_results": {"notes": ["Through its 9 Cl, In shares faces with 5 In and 4 Cr, edges with 4 In, and corners with 8 In and 1 Cr. Through its 6 Cl, Cr shares faces with 8 In, and corners with 2 In and 4 Cr (Cr–Cl–Cr 180°).", "The magnetic order is undecided, since the lowest states are too close to rank with confidence.", "The Cr ions lie on a symmetry axis and, by a rough count from the net moment, may have their d level partly filled, and no run started from a Jahn–Teller distortion that alternates from ion to ion. So r²SCAN+U+rVV10 could have missed a gap that needs such a distortion, or an order of the orbitals or charges.", "Occupations of the d shells' natural orbitals, out of 1 for each spin, with U = 1 eV on Cr: Cr, majority 0.99 × 3, 0.83, 0.46 and minority 0.15, 0.11, 0.05 × 2, 0.04.", "The electrons with a U may settle in several states, and this is the lowest that a search found in this cell.", "Its electrons could fill whole bands, but these overlap the next by at least 1.21 eV.", "The crystal comes out as a metal with its U, which suits insulators: a U favours moments, and an order of charges or orbitals that would open a gap can be missed."]}, "run_times": {"relaxation_and_ground_state": ["The learned potential PET-OMat, first guess at the structure, which DFT may not use (7 atoms): 8 s on 4 vCPUs (Intel Xeon).", "r²SCAN+U+rVV10 single point, 8 runs (spin-polarised): from 8 s to 16 s (both of those: 7 atoms, 32 k-points, light settings) on 4 vCPUs (Intel Xeon), summing to 93 s.", "r²SCAN+U+rVV10 single point, 3 runs (64 k-points, spin-polarised, light settings): from 6 s (14 atoms) to 34 s (28 atoms) on 16 vCPUs (Intel Xeon), summing to 50 s.", "r²SCAN+U+rVV10 search for the lowest filling of the orbitals, 2 runs (7 atoms, 16 k-points, spin-polarised, light settings): 9 to 11 s each on 4 vCPUs (Intel Xeon).", "r²SCAN+U+rVV10 relaxation, 3 runs (spin-polarised): from 17 s (7 atoms, 243 k-points, 6 steps) to 20 s (7 atoms, 512 k-points, 5 steps) on 16 vCPUs (Intel Xeon), summing to 56 s.", "r²SCAN+U+rVV10 single point with band energies, 3 runs (7 atoms, 512 k-points, spin-polarised): from 8 s (bands at 127 k-points) to 12 s (bands at 11 k-points) on 16 vCPUs, summing to 28 s.", "Together these used 44 vCPU-minutes."]}}